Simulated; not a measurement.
{"property": "migration barrier of a dopant or an impurity", "host": "CaF2", "host_structure": "fluorite-type", "guest": "Ag", "defect": "interstitial Ag", "charge": 1, "unpaired_electrons": 0, "choice_of_charge": "A rough first look in r²SCAN tried the charges +2, +1 and 0. This one was taken as the lowest of those over part of the gap. It needn't be the stable one at a given Fermi level.", "definition": "The highest point of the lowest path that was found on which the guest can travel without end in at least one direction, counted from the defect's lowest form (a form is a relaxed local minimum), at a fixed charge and spin. As for diffusion in equilibrium, the path needn't pass through that form, though a guest that starts there has to get out of it first. The guest may take a host atom's site while that atom stays beside it (within 3.3 Å for the lowest form, unless the path has a lower one, and about 4.7 Å on the way, or 0.3 Å more in the larger cell). It leaves out the energy to form the defect, and any trapping at others.", "method": "Plane-wave PAW DFT in our DFT code, on the host's r²SCAN lattice, with the supercell fixed and all atoms free. Forms were relaxed from many starts and joined by climbing-image elastic bands, in r²SCAN at 420 eV, in 81 sites with one mean-value k-point. The search then went on from its low forms and hops in 324 sites with the Γ point. In all it took 71 relaxations and 36 bands in r²SCAN. r²SCAN's barrier is from single points on the deciding structures, at 520 eV with one mean-value k-point. HSE06's adds to each of those the change from r²SCAN to HSE06 in the 81-site cell, where both relaxed the forms and the bands. HSE06 had no search of its own. The barrier has no spin polarisation. Single points at 420 eV, with the searches' k-points, then tested the lowest form and the highest saddle against r²SCAN's triplet and, if that lay under 2.5 eV above, against a start with opposite spins. Warnings about magnetism can come from those. A charged cell has a uniform background, and no correction, which would nearly cancel in a barrier. There is no zero-point, thermal, spin–orbit or added dispersion term.", "known_errors": "Against measured barriers of interstitials, r²SCAN missed 13 in covalent semiconductors, mostly silicon, by 0.11 eV on average (at worst 0.75 too low); 5 of H, Li and He in TiO₂, SnO₂ and In₂O₃ by 0.42 eV on average (at worst 1.15 too low); and 10 loosely measured ones, most in nitrides, by 0.43 eV on average (at worst 1.15 too low). HSE06 did about as well. None was of a halogen or in HfO₂, ZrO₂ or Al₂O₃, and a measured barrier can include trapping or be along a harder direction. The search can miss a lower form or path. A second one, with other random starts and twice the effort, moved 3 of 97 barriers by over 0.1 eV. VASP, on the same structures, came within 0.02 eV of 18 r²SCAN barriers of closed-shell defects in hosts with a gap, on average, and 0.11 at worst.", "doubts": ["Some of these results are doubtful; see the notes after them."], "migration_barrier_eV": {"r2SCAN": 2.12, "HSE06": 2.06}, "r2SCAN_barrier_is_for_travel": "in all three dimensions", "directions": {"about": "These are r²SCAN's as relaxed, and those by extent count from form A. Directions and planes are in the conventional cell, and stand for their equivalents, which together may span more dimensions than one path does. All but the lowest had a lighter search, and so are upper bounds.", "r2SCAN_barriers_by_extent_of_travel_eV": {"in all three dimensions": 2.12}}, "path": {"about": "Structures and energies here are r²SCAN's as relaxed, before the final single points, and energies count from form A. A letter stands for all of a form's copies by symmetry, and a hop may be taken either way. Up to five of the lowest forms are listed, with those on the path. Other atoms than those named may lie well off their sites.", "forms": {"A": {"r2SCAN_energy_eV": 0.0, "is": "Ag between the sites. Nearest to the guest are 8 F at 2.38 to 2.39 Å and 6 Ca at 2.90 Å."}, "B": {"r2SCAN_energy_eV": 1.34, "is": "Ag 0.3 Å from a site of Ca, with a displaced Ca atom 2.9 Å from it. Nearest to the guest are 4 F at 2.35 Å, 4 F at 2.69 to 2.70 Å and 1 Ca at 2.88 Å."}}, "hops": [{"hop": 1, "between": ["A", "A"], "largest_moves": "Ag by 3.9 Å", "r2SCAN_energies_along_it_eV": [0.0, 0.16, 0.73, 1.58, 2.12, 1.82, 1.09, 0.52, 0.15, 0.0], "is_the_highest": true}], "a_sequence_of_hops_that_repeats": [1], "at_the_highest_saddle": "Nearest to the guest are 2 F at 2.03 Å."}, "r2SCAN_as_relaxed_by_sites_in_the_supercell_eV": {"81": 2.43, "324": 2.12, "81, for the larger cell's form and saddle": 2.45}, "structures": {"about": "The cells are the host's r²SCAN ones. The atoms are those within 4.5 Å of the guest, in Å from it, as r²SCAN relaxed them. The saddle needn't lie beside the lowest form.", "space_group": "Fm-3m (225)", "conventional_cell_ang": [[5.439, 0.0, 0.0], [0.0, 5.439, 0.0], [0.0, 0.0, 5.439]], "supercell_ang": [[0.0, 0.0, 16.316], [16.316, 0.0, 0.0], [0.0, 16.316, 0.0]], "lowest_form": ["Ag 0.00 0.00 0.00", "F -1.38 1.38 1.38", "F 1.38 1.38 -1.38", "F -1.38 -1.38 1.38", "F 1.38 -1.38 1.38", "F 1.38 1.38 1.38", "F 1.38 -1.38 -1.38", "F -1.38 1.38 -1.38", "F -1.38 -1.38 -1.38", "Ca 0.00 2.90 0.00", "Ca -2.90 0.00 0.00", "Ca 0.00 0.00 2.90", "Ca 2.90 0.00 0.00", "Ca 0.00 0.00 -2.90", "Ca 0.00 -2.90 0.00"], "highest_saddle": ["Ag 0.00 0.00 0.00", "F 1.90 0.50 -0.50", "F -1.90 -0.50 0.50", "Ca 0.14 1.82 -1.82", "Ca -0.14 -1.82 1.82", "F 1.36 -2.45 0.15", "F 1.36 -0.15 2.45", "F -1.36 0.15 -2.45", "F -1.36 2.45 -0.15", "F 1.30 2.91 -0.15", "F 1.30 0.15 -2.91", "F -1.30 -2.91 0.15", "F -1.30 -0.15 2.91", "Ca 2.85 -1.36 -1.39", "Ca 2.85 1.39 1.36", "Ca -2.85 -1.39 -1.36", "Ca -2.85 1.36 1.39", "F 1.37 -2.65 -2.64", "F 1.37 2.64 2.65", "F -1.37 -2.64 -2.65", "F -1.37 2.65 2.64", "F 4.23 -0.03 0.03", "F -4.23 0.03 -0.03", "Ca 0.01 -1.34 -4.06", "Ca -0.01 -4.06 -1.34", "Ca 0.01 4.06 1.34", "Ca -0.01 1.34 4.06", "F 1.38 -2.91 2.91", "F -1.38 2.91 -2.91", "F 1.52 2.97 -2.97", "F -1.52 -2.97 2.97"]}, "notes_on_the_results": {"doubts": ["r²SCAN's barrier changed by -0.33 eV from the smaller supercell to the larger, so it may not be converged in the cell's size."]}, "warnings_in_any_run_including_those_set_aside": {"cutoff_below_recommended": "The cutoff of 420 eV is below the recommended 500 eV.", "neb_end_point": "The last end point is at least 1.316 eV higher than another geometry on the same side of the energy maximum, so the barrier from this end point is underestimated."}, "run_times": ["a first look at one charge, with several r²SCAN relaxations side by side, in our DFT code (82 atoms): 130 s on 16 vCPUs (AMD EPYC).", "a stretch of the search, which is many r²SCAN relaxations and elastic bands, in our DFT code, 3 runs (82 to 325 atoms): 615 to 6,647 s each on 16 vCPUs (AMD EPYC).", "r²SCAN single point, in our DFT code, 2 runs (82 atoms): 23 to 30 s each on 16 vCPUs (AMD EPYC).", "r²SCAN single point, at the higher cutoff and on the finer mesh, in our DFT code, 2 runs (325 atoms): 142 to 173 s each on 16 vCPUs (AMD EPYC).", "relaxations in r²SCAN and then in HSE06, in our DFT code (82 atoms): 62 s on 16 vCPUs (AMD EPYC).", "elastic bands in r²SCAN and then in HSE06, with their ends' relaxations, in our DFT code (82 atoms): 321 s on 16 vCPUs (AMD EPYC).", "HSE06 single point, in our DFT code (82 atoms): 56 s on 16 vCPUs (AMD EPYC).", "r²SCAN single points that test a closed shell against spin-polarised states, in our DFT code, 3 runs (82 to 325 atoms): 53 to 404 s each on 16 vCPUs (AMD EPYC)."]}